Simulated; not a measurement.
{"formula": "LaYPd4", "space_group": "Cmcm", "property": "orbital make-up of the electronic states", "method": {"name": "r²SCAN, with Löwdin's projections of the states", "program": "our DFT code", "known_error": "In our tests on 61 crystals, our DFT code and VASP agreed within 0.05 eV on a centre and 1 point on a share nine times in ten, but another choice of orbitals often changes a share by 10 to 60% of itself, and typically moves a centre by 0.1 eV, or by 0.3 for an early metal's d and 0.7 for a metal's p."}, "notes": ["Our DFT code projects the states on free atoms' orbitals, made orthogonal by Löwdin's method, and our own script averages over energy, so counts and shares are approximate.", "A shell's centre is the mean energy of the middle 80% of its filled states, over all its element's atoms, and its marks are the means around their 10% and 90% points. Its count includes its share of the bonds, so a formally empty shell has one too.", "Energies are from the Fermi level, and states are counted down to −12 eV, or −17 for La 5d and Y 4d. A shell may have gaps between its marks, so its centre is a mean and needn't be a level. Weight in a distant band can pull a mark far out, and the centre too.", "Densities of states are of both spins, and are converged to about 5%, except beside narrow peaks and in dips. Those at the Fermi level are averaged over about 0.1 eV, so beside a steep edge they take in its tail.", "The d shells of La and Y are wide enough to take in part of the neighbours' states, so their weight in the filled states and at the Fermi level can be too high.", "The f shell of La is empty in the free atom, so its count is mixed in from other states, and its weight in the filled states and at the Fermi level depends much on the projection."], "caution": "Some of these results are doubtful; see the notes after them.", "structure": {"cell": {"a": 4.242, "b": 19.569, "c": 5.869}, "sites": [["La", "4c", 0, 0.4198, 0.25], ["Y", "4c", 0, 0.7251, 0.25], ["Pd", "4a", 0, 0, 0], ["Pd", "4c", 0, 0.5749, 0.25], ["Pd", "8f", 0, 0.1489, 0.0187]], "relaxed_in": "r²SCAN", "starting_structure": "a calculated one from the Alexandria database"}, "values": {"filled_shells": {"La 5d": {"electrons_per_atom": 2.2, "centre_eV": -3.05, "lower_mark_eV": -4.8, "upper_mark_eV": -0.7}, "La 4f": {"electrons_per_atom": 0.2, "centre_eV": -2.75, "lower_mark_eV": -4.3, "upper_mark_eV": -0.9}, "Y 4d": {"electrons_per_atom": 1.8, "centre_eV": -2.38, "lower_mark_eV": -4.4, "upper_mark_eV": -0.5}, "Pd 4d": {"electrons_per_atom": 9.3, "centre_eV": -3.21, "lower_mark_eV": -4.5, "upper_mark_eV": -1.9}}, "states_at_the_fermi_level_per_eV_per_atom": 0.28, "mean_states_per_eV_per_atom_in_ranges_from_the_fermi_level": {"−1.5 to 0 eV": 0.42, "−0.3 to 0 eV": 0.23, "0 to 0.3 eV": 0.32, "0 to 1.5 eV": 0.45}, "shares_at_the_fermi_level_percent": {"Y 4d": 24, "La 5d": 21, "Pd 4d": 14, "La 4f": 2, "the rest": 40}, "states_at_the_fermi_level_per_eV_per_atom_of_its_element": {"La 5d": 0.36, "La 4f": 0.032, "Y 4d": 0.4, "Pd 4d": 0.057}}, "ground_state": {"method": "r²SCAN", "program": "our DFT code", "energy_above_hull_meV_per_atom": 33, "magnetic_order": "none"}, "notes_on_the_results": {"notes": ["Within 1.5 eV of the Fermi level the density of states, per eV and atom and averaged over about 0.1 eV, is highest (1.06) at the upper end of that range. Within 1.5 eV of the Fermi level it is lowest (0.20) at −0.25 eV.", "The rest of the states lies in shells that aren't named, such as most elements' outer s, or in no orbital, as between the atoms. At the Fermi level it is so large that the named shells are a poor description. Most metals' empty p shells aren't projected on, so their neighbours' counts and shares take in part of that weight."]}, "run_times": {"this_property": ["Our DFT code, r²SCAN single point with density of states (12 atoms, 486 k-points, 2,816-point k-mesh for the density of states): 73 s on 16 vCPUs (AMD EPYC)."]}}